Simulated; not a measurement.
{"material": "amorphous SiO₂/largely crystalline HfO₂ with an oxide layer of 75% Tb and 25% P", "family": "dipole layers between amorphous silica and largely crystalline hafnia", "design": {"dopant": "Tb", "codopant": "P", "share": 25}, "added_cations_1e14_per_cm2": {"P": 1.81, "Tb": 5.44}, "method": "Learned potentials made this structure. NEP89 quenched the two films, and PET-MAD relaxed them, and then, with every mass set to 25 u, melted the middle of the stack at 5000 K, held it at 3200 K for 4.5 ps, cooled it to 1400 K in 9 ps and then to 100 K, and relaxed it. r²SCAN in our DFT code at 500 eV (PAW, Γ point, dipole correction) then relaxed it for up to 12 steps, towards 0.12 eV/Å. Atoms tagged 0 stayed where the potentials put them, and those tagged 2 moved as one body. The undoped stacks' and crystalline oxides' values were calculated beforehand in our DFT code, with the same PAW files. A threshold shift is the vacuum step of a blank, which is the same stack with a layer of HfO₂, less this stack's. The learned potential is poor for open 4f shells, so it melted Y in place of Tb, and only the DFT relaxation tells the two apart. There Tb is trivalent, with its 4f electrons held in the core, so their levels are left out of the gap. In trials with P alone, no chain of bonds joined the silica to the hafnia in 3 of 16 cells. The shift of such a cell is that of two separate faces with the oxide between them, and not of a bonded gate stack.", "check_against_measurements": "This method missed its check: for six elements, differences between mean shifts were 0.32 V off, where 0.25 was allowed and predicting no change gives 0.44. That supports a large change's direction, and not its size. The other quantities are unchecked. No measured shift was compared for P. No measured shift was compared for Tb.", "limits": "There is no silicon channel, gate metal or fixed charge, and the layer was put at the interface by hand. The potentials have no explicit long-range electrostatics. PET-MAD's energies favour large dipoles more than r²SCAN's do, so it probably exaggerates differences between layers. The slab's free faces can set its gap. The melt's height is fixed by an assumed volume for each oxide, which the added thickness mostly repeats.", "note": "This is one small glass. Its step scatters from glass to glass by 0.6 to 1.2 V, depending on the layer, so only the mean of many is a prediction. A state's shares are as our DFT code divides it among the atoms, and another division would give other shares.", "caution": "Some of these results are doubtful; see the notes after them.", "zero_of_the_shifts": "The blank only adds HfO₂ to HfO₂, which should shift nothing, yet its vacuum step lies 0.26 ± 0.05 V from that of the stack with no layer, for an unknown cause. So the zero of these shifts is unsure by about that much, and those from the blank were mostly more negative than the measured ones.", "threshold_shift_of_all_cells_V": {"mean": -0.314, "standard_error": 0.079, "cells": 126, "mean_from_the_stack_with_no_layer": -0.048}, "r2SCAN": {"vacuum_step_hafnia_less_silica_eV": 0.92, "slab_gap_eV": 4.166, "highest_filled_state_shares": {"Si": 0.0, "O": 0.95, "Hf": 0.05, "Tb": 0.0, "P": 0.0}, "lowest_empty_state_shares": {"Si": 0.04, "O": 0.55, "Hf": 0.37, "Tb": 0.04, "P": 0.0}, "threshold_shift_V": -1.317, "largest_force_left_eV_per_angstrom": 0.061, "dopants": {"P": {"effective_coordination_number": 3.99, "oxygen_bond_angstrom": 1.537, "share_of_its_oxygens_on_Si": 0.0, "share_of_its_oxygens_on_Hf": 0.62}, "Tb": {"effective_coordination_number": 5.65, "oxygen_bond_angstrom": 2.311, "share_of_its_oxygens_on_Si": 0.5, "share_of_its_oxygens_on_Hf": 0.46}}, "Si_O_Si_bridges": 43, "oxygens_on_one_Si": 10, "O_O_bonds": 0}, "structure_from_the_learned_potentials": {"cell_angstrom": [10.5, 10.5, 31.0], "elements": "Si O O Si Si Si Si O O Si Si O Si O O O O O O Si O O Si O O O O Si O Si O Si O O O O O O Si O O O Si O Si O Si Si O Si O Si Si O O Si O O O O O O O Si O Si O O O O O O O O O O Hf O O O O O O Hf Hf O Hf Hf Hf Hf O Hf O O Hf Hf Hf O O O O O O Hf Hf O O O O O O O Hf O O Hf O O O O O Hf O Hf O O O O O O O Hf O Hf O Hf Hf O O O Hf O Hf Hf O Tb O Tb O O P O O Tb O O Tb O Tb O O O Tb O P O", "tags": "1110011111001010100011011001101010001010101110000111001010011011011101011112112112111111121112112111212211211121221112212111221212211211211122111111111111111111111111", "positions_angstrom": [[10.209, 10.413, 14.293], [4.461, 4.287, 11.178], [3.28, 8.021, 11.872], [3.596, 3.694, 6.886], [5.059, 10.08, 8.706], [7.504, 2.814, 12.438], [1.904, 7.181, 11.87], [8.688, 0.02, 14.781], [0.403, 9.081, 14.887], [2.26, 1.463, 14.469], [6.963, 6.134, 8.474], [6.933, 4.547, 8.764], [0.352, 9.843, 11.3], [4.485, 0.013, 5.496], [6.035, 6.113, 12.214], [4.47, 0.942, 8.01], [2.993, 0.069, 14.665], [0.477, 1.61, 8.153], [4.698, 9.013, 7.558], [1.615, 8.083, 7.345], [4.272, 4.96, 13.872], [10.177, 5.751, 9.632], [4.222, 6.594, 6.839], [0.312, 4.099, 11.761], [7.797, 3.606, 11.041], [10.227, 4.294, 7.495], [6.672, 10.283, 8.873], [4.297, 9.18, 11.459], [5.94, 9.771, 14.892], [5.058, 1.201, 6.493], [1.741, 0.137, 11.292], [3.952, 9.093, 6.095], [10.022, 10.327, 10.003], [4.401, 7.62, 5.558], [2.312, 8.982, 6.136], [0.42, 6.954, 7.273], [1.529, 6.591, 13.306], [8.428, 6.353, 7.771], [4.311, 3.206, 9.939], [5.656, 6.439, 7.582], [9.126, 5.44, 13.222], [4.059, 3.789, 8.434], [2.944, 1.132, 11.707], [3.285, 2.062, 10.449], [7.155, 3.219, 9.619], [4.502, 2.638, 6.042], [7.608, 0.792, 7.974], [0.862, 3.185, 7.97], [8.03, 2.126, 8.845], [6.808, 7.318, 11.481], [0.609, 1.2, 14.678], [0.8, 4.878, 10.439], [9.959, 5.845, 8.012], [2.048, 3.235, 6.87], [0.661, 8.235, 11.495], [10.395, 0.1, 8.407], [6.933, 6.992, 9.891], [1.39, 3.783, 9.397], [3.802, 5.15, 6.238], [4.177, 9.55, 9.913], [2.506, 2.037, 12.962], [8.996, 0.065, 7.545], [4.147, 0.118, 12.184], [5.184, 4.775, 12.563], [0.916, 9.347, 8.146], [9.956, 4.084, 13.174], [5.747, 2.483, 9.876], [5.809, 8.661, 11.718], [6.688, 1.162, 6.658], [1.957, 5.976, 10.797], [2.917, 7.122, 7.754], [6.332, 3.724, 13.214], [3.923, 5.255, 16.507], [7.861, 1.243, 17.243], [8.978, 7.741, 21.676], [6.69, 0.387, 25.504], [8.205, 4.014, 19.902], [8.673, 7.714, 15.676], [8.62, 6.164, 23.864], [9.586, 5.445, 20.501], [2.65, 1.399, 19.371], [9.884, 4.123, 23.123], [4.324, 3.26, 21.109], [4.152, 9.551, 15.982], [9.658, 7.905, 19.639], [2.428, 9.364, 19.448], [8.795, 5.916, 16.659], [5.502, 5.125, 20.989], [0.112, 2.476, 22.017], [5.217, 5.964, 24.374], [0.96, 7.038, 20.402], [5.524, 2.27, 22.462], [1.289, 3.896, 20.761], [3.53, 9.555, 24.332], [2.987, 7.499, 20.22], [10.314, 6.036, 22.46], [7.556, 7.742, 23.158], [3.593, 5.744, 21.028], [2.694, 2.623, 15.496], [0.42, 3.827, 14.45], [6.602, 4.965, 25.348], [0.358, 6.304, 15.633], [0.322, 7.665, 23.628], [5.45, 10.006, 24.314], [2.517, 2.204, 17.554], [4.844, 8.429, 19.694], [7.364, 2.83, 23.414], [6.073, 6.393, 22.503], [4.025, 0.557, 21.477], [9.998, 9.698, 20.536], [1.942, 2.627, 23.249], [3.632, 3.688, 18.427], [2.694, 0.699, 23.076], [6.015, 8.034, 24.484], [0.662, 1.344, 17.692], [6.2, 7.331, 18.54], [9.387, 2.52, 20.464], [6.335, 0.419, 22.697], [4.576, 4.251, 23.351], [3.242, 8.23, 21.957], [3.463, 6.695, 24.876], [2.815, 4.17, 22.198], [1.222, 3.886, 17.378], [0.93, 0.209, 19.41], [8.498, 9.421, 23.775], [9.842, 0.955, 23.219], [2.748, 8.138, 16.354], [8.854, 2.551, 25.453], [6.776, 3.605, 21.227], [1.79, 5.79, 22.841], [4.41, 1.441, 23.9], [0.631, 5.007, 19.114], [5.71, 2.4, 16.565], [8.132, 1.08, 24.334], [0.094, 9.17, 18.131], [10.152, 9.511, 22.591], [8.256, 4.206, 24.549], [9.366, 4.324, 18.135], [1.187, 0.86, 21.394], [10.264, 6.678, 18.041], [2.413, 7.822, 23.632], [1.408, 9.754, 23.38], [4.161, 0.033, 19.561], [0.821, 8.028, 16.603], [3.683, 0.396, 17.326], [7.148, 9.984, 13.155], [7.965, 8.267, 18.554], [7.593, 9.502, 16.526], [8.274, 4.234, 15.718], [2.448, 5.984, 18.46], [3.681, 5.138, 18.012], [4.828, 5.761, 18.816], [8.052, 7.945, 12.304], [6.026, 4.372, 15.63], [6.809, 6.05, 16.964], [5.639, 8.673, 17.154], [9.823, 7.325, 13.686], [6.94, 3.247, 18.482], [9.896, 2.814, 16.448], [5.86, 0.993, 18.753], [8.919, 2.811, 13.221], [10.003, 10.183, 12.664], [2.166, 5.034, 14.933], [7.029, 5.903, 19.896], [6.575, 1.949, 17.766], [6.984, 1.337, 12.261]]}, "structure_after_r2SCAN": {"cell_angstrom": [10.5, 10.5, 31.0], "elements": "Si O O Si Si Si Si O O Si Si O Si O O O O O O Si O O Si O O O O Si O Si O Si O O O O O O Si O O O Si O Si O Si Si O Si O Si Si O O Si O O O O O O O Si O Si O O O O O O O O O O Hf O O O O O O Hf Hf O Hf Hf Hf Hf O Hf O O Hf Hf Hf O O O O O O Hf Hf O O O O O O O Hf O O Hf O O O O O Hf O Hf O O O O O O O Hf O Hf O Hf Hf O O O Hf O Hf Hf O Tb O Tb O O P O O Tb O O Tb O Tb O O O Tb O P O", "tags": "1110011111001010100011011001101010001010101110000111001010011011011101011112112112111111121112112111212211211121221112212111221212211211211122111111111111111111111111", "positions_angstrom": [[10.179, 10.589, 14.266], [4.454, 4.341, 11.147], [3.269, 8.07, 11.86], [3.596, 3.694, 6.886], [5.059, 10.08, 8.706], [7.48, 2.911, 12.442], [1.886, 7.238, 11.846], [8.664, 0.251, 14.747], [0.369, 9.279, 14.901], [2.232, 1.645, 14.41], [6.963, 6.134, 8.474], [6.933, 4.547, 8.764], [0.34, 9.907, 11.3], [4.485, 0.013, 5.496], [6.018, 6.187, 12.178], [4.47, 0.942, 8.01], [2.949, 0.245, 14.61], [0.477, 1.61, 8.153], [4.698, 9.013, 7.558], [1.615, 8.083, 7.345], [4.232, 5.089, 13.831], [10.176, 5.754, 9.624], [4.222, 6.594, 6.839], [0.316, 4.117, 11.748], [7.814, 3.657, 11.025], [10.227, 4.294, 7.495], [6.672, 10.283, 8.873], [4.279, 9.23, 11.446], [5.899, 9.976, 14.861], [5.058, 1.201, 6.493], [1.716, 0.218, 11.3], [3.952, 9.093, 6.095], [10.01, 10.352, 9.991], [4.401, 7.62, 5.558], [2.312, 8.982, 6.136], [0.42, 6.954, 7.273], [1.503, 6.688, 13.286], [8.428, 6.353, 7.771], [4.323, 3.231, 9.941], [5.656, 6.439, 7.582], [9.128, 5.589, 13.07], [4.059, 3.789, 8.434], [2.937, 1.198, 11.695], [3.294, 2.08, 10.408], [7.162, 3.226, 9.627], [4.502, 2.638, 6.042], [7.608, 0.792, 7.974], [0.862, 3.185, 7.97], [8.03, 2.126, 8.845], [6.802, 7.384, 11.447], [0.585, 1.39, 14.567], [0.81, 4.897, 10.434], [9.959, 5.845, 8.012], [2.048, 3.235, 6.87], [0.662, 8.304, 11.449], [10.395, 0.1, 8.407], [6.918, 7.029, 9.858], [1.39, 3.783, 9.397], [3.802, 5.15, 6.238], [4.145, 9.57, 9.892], [2.528, 2.18, 12.897], [8.996, 0.065, 7.545], [4.134, 0.171, 12.158], [5.151, 4.861, 12.538], [0.916, 9.347, 8.146], [9.922, 4.218, 13.136], [5.754, 2.499, 9.887], [5.791, 8.717, 11.683], [6.688, 1.162, 6.658], [1.944, 6.023, 10.78], [2.917, 7.122, 7.754], [6.292, 3.814, 13.178], [3.888, 5.515, 16.468], [7.821, 1.53, 17.2], [8.858, 8.048, 21.611], [6.57, 0.709, 25.441], [8.1, 4.328, 19.823], [8.536, 7.933, 15.536], [8.5, 6.485, 23.801], [9.489, 5.766, 20.42], [2.586, 1.676, 19.304], [9.764, 4.445, 23.06], [4.197, 3.555, 21.072], [4.112, 9.794, 15.967], [9.594, 8.185, 19.603], [2.351, 9.655, 19.402], [8.707, 6.204, 16.623], [5.392, 5.416, 20.953], [-0.012, 2.792, 21.966], [5.098, 6.285, 24.311], [0.884, 7.32, 20.308], [5.417, 2.593, 22.413], [1.182, 4.206, 20.695], [3.41, 9.876, 24.269], [2.91, 7.79, 20.16], [10.195, 6.349, 22.413], [7.437, 8.063, 23.095], [3.487, 6.035, 20.958], [2.651, 2.812, 15.432], [0.352, 4.01, 14.44], [6.482, 5.286, 25.285], [0.28, 6.553, 15.598], [0.202, 7.986, 23.565], [5.33, 10.328, 24.251], [2.452, 2.472, 17.502], [4.766, 8.708, 19.648], [7.244, 3.152, 23.351], [5.96, 6.708, 22.441], [3.907, 0.817, 21.418], [9.943, 9.976, 20.488], [1.822, 2.948, 23.186], [3.56, 3.964, 18.384], [2.574, 1.02, 23.013], [5.896, 8.356, 24.421], [0.593, 1.635, 17.639], [6.126, 7.606, 18.509], [9.264, 2.839, 20.412], [6.216, 0.741, 22.634], [4.456, 4.572, 23.288], [3.146, 8.508, 21.897], [3.344, 7.017, 24.813], [2.695, 4.486, 22.154], [1.185, 4.18, 17.25], [0.857, 0.498, 19.357], [8.379, 9.742, 23.712], [9.723, 1.277, 23.156], [2.725, 8.37, 16.35], [8.735, 2.872, 25.39], [6.663, 3.884, 21.128], [1.671, 6.111, 22.778], [4.29, 1.763, 23.837], [0.553, 5.285, 19.056], [5.653, 2.602, 16.476], [8.012, 1.401, 24.272], [0.028, 9.443, 18.066], [10.034, 9.824, 22.548], [8.136, 4.528, 24.486], [9.311, 4.583, 18.071], [1.086, 1.206, 21.314], [10.184, 6.95, 17.989], [2.294, 8.144, 23.569], [1.289, 10.075, 23.317], [4.094, 0.314, 19.521], [0.805, 8.253, 16.609], [3.623, 0.654, 17.277], [7.133, 10.067, 13.147], [7.906, 8.508, 18.489], [7.564, 9.757, 16.511], [8.21, 4.549, 15.645], [2.366, 6.262, 18.38], [3.609, 5.412, 17.969], [4.742, 6.046, 18.773], [8.045, 8.038, 12.231], [5.962, 4.61, 15.611], [6.727, 6.32, 16.944], [5.587, 8.971, 17.147], [9.81, 7.479, 13.651], [6.852, 3.559, 18.357], [9.809, 3.071, 16.377], [5.812, 1.281, 18.709], [8.877, 2.954, 13.253], [9.972, 10.237, 12.649], [2.093, 5.214, 14.977], [6.937, 6.191, 19.863], [6.515, 2.218, 17.702], [6.989, 1.429, 12.238]]}, "notes_on_the_results": {"known_limit": "Where our DFT code holds a lanthanide's 4f shell in the core, it uses pslibrary's PAW files with an added f projector. That projector was set by agreement with VASP, so a repeat in VASP isn't wholly independent. "}, "run_times": ["melt and quench of 2 cells with the learned potential PET-MAD, 64 runs (166 atoms): 2,420 to 5,360 s each on 4 vCPUs (AMD EPYC, Intel Xeon).", "r²SCAN relaxation in our DFT code, 128 runs (166 atoms): 146 to 1,028 s each on 16 vCPUs (AMD EPYC, Intel Xeon).", "HSE06 single point in our DFT code, 4 runs (166 atoms): 544 to 955 s each on 16 vCPUs (AMD EPYC, Intel Xeon)."]}